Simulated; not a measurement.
{"formula": "Ta3C", "space_group": "Pmmn", "property": "relaxed structure and formation energy", "method": {"name": "r²SCAN", "program": "dft", "known_error": "On alloys and other crystals with few anions or none in our tests, it missed measured formation enthalpies by 0.05 eV per atom and volumes by 1.5% on average. Its competing phases and elements may have used any of our builds. Put on one zero, their energies agreed within 0.13 meV per atom in nine of ten, but about one magnetic run in fifty ended in another state."}, "notes": ["A learned potential took the relaxation's first steps, and DFT finished it. No distortion of lower symmetry was looked for, except any that an order of spins or orbitals brings, so the crystal may be unstable against one.", "The values with spin–orbit coupling rest on a further run, with no atom moved. All the others leave it out.", "The hull is built from a list of measured and predicted phases of these elements, in the same method. Most of those were relaxed by a learned potential and then loosely by DFT, which in a few left the potential's cell as it was.", "In our tests the cohesive energies of 22 transition metals missed by 0.4 eV per atom on average, and a compound carries its elements' errors in proportion.", "The states at the Fermi level are averaged over about 0.1 eV.", "A label such as Ta1 counts that element's sites, in the structure's order.", "The formation energy is relative to bcc Ta and graphite.", "Our list of phases has no other structure of this formula, so none was compared."], "structure": {"origin_choice": 2, "cell": {"a": 4.627, "b": 8.641, "c": 3.019}, "sites": [["Ta", "2a", 0.25, 0.25, 0.0619], ["Ta", "4e", 0.25, 0.5776, 0.3841], ["C", "2b", 0.25, 0.75, 0.8815]], "relaxed_in": "r²SCAN", "before_relaxation": {"source": "a calculated one from the Open Quantum Materials Database", "space_group": "Pmmn", "origin_choice": 2, "cell": {"a": 4.631, "b": 8.694, "c": 3.035}, "sites": [["Ta", "2a", 0.25, 0.25, 0.0648], ["Ta", "4e", 0.25, 0.5779, 0.3816], ["C", "2b", 0.25, 0.75, 0.8791]]}}, "values": {"formation_energy_eV_per_atom": -0.422, "energy_above_hull_meV_per_atom": 104, "cohesive_energy_eV_per_atom": 8.29, "band_gap_eV": 0.0, "states_at_fermi_level_per_eV_per_atom": 0.36, "unenhanced_sommerfeld_coefficient_mJ_per_K2_per_mol_of_atoms": 0.86, "density_g_per_cm3": 15.27, "volume_Å3_per_atom": 15.09, "magnetic_order": "none", "formation_energy_with_spin_orbit_eV_per_atom": -0.431, "band_gap_with_spin_orbit_eV": 0.0, "states_at_fermi_level_with_spin_orbit_per_eV_per_atom": 0.36, "dimensions_of_bonding": 3, "is_polar": false, "nearest_neighbours_Å": {"Ta–C": 2.12}, "neighbours": {"Ta1": "2 C at 2.32 Å (172° apart) and 14 Ta at 2.99 to 3.49 Å", "Ta2": "2 C at 2.12 and 2.13 Å (91° apart) and 13 Ta at 2.76 to 3.54 Å", "C": "6 Ta (2 at 2.12, 2 at 2.13 and 2 at 2.32 Å) [CTa₆ octahedron, angles 87 to 93°]"}, "lowest_mixture_of_other_formulas": [{"formula": "Ta2C", "space_group": "P-3m1", "share_of_atoms": 0.75, "formation_energy_eV_per_atom": -0.698, "structure_is_from": "the Materials Project"}, {"formula": "Ta", "space_group": "P-42_1m", "share_of_atoms": 0.25, "formation_energy_eV_per_atom": -0.01, "lies_below_the_elements_reference": true, "structure_is_from": "the Materials Project"}], "energy_above_that_mixture_meV_per_atom": 104}, "notes_on_the_results": {"notes": ["No lower state came from starting with parallel spins."]}, "run_times": {"relaxation_and_ground_state": ["The learned potential PET-MAD, first guess at the structure, which DFT may not use (8 atoms): 13 s on 4 vCPUs (AMD EPYC).", "r²SCAN single point, 5 runs (8 atoms): from 9 s (72 k-points, spin-polarised) to 16 s (270 k-points, spin-polarised, light settings) on 4 vCPUs (AMD EPYC), summing to 63 s.", "r²SCAN relaxation, 2 runs (8 atoms): 9 s (288 k-points, 6 steps) and 10 s (720 k-points, 5 steps) on 16 vCPUs (AMD EPYC).", "r²SCAN single point with band energies (8 atoms, 392 k-points, bands at 324 k-points): 8 s on 16 vCPUs (AMD EPYC).", "r²SCAN single point with density of states (8 atoms, 216 k-points, 1,728-point k-mesh for the density of states): 8 s on 16 vCPUs (AMD EPYC).", "r²SCAN+SOC single point with density of states (8 atoms, 216 k-points, 1,728-point k-mesh for the density of states): 24 s on 16 vCPUs (AMD EPYC).", "Together these used 21 vCPU-minutes."]}}